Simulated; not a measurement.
{"formula": "CaCu2GaF8", "space_group": "C2/m", "property": "electronic permittivity and Born charges", "method": {"name": "HSE06 perturbation theory, with the ions held, on the structure from r²SCAN, in its magnetic order", "program": "dft", "known_error": "In our tests of HSE06 on 15 magnetic insulators, beside four in which it gave no value or didn't finish, the electronic permittivity was typically 6% from the measured one, and no crystal's mean error was much over 10%, except in two compounds of Eu, whose values were 20 and 51% too high."}, "notes": ["HSE06, or a U, can also open a gap in a crystal that is really a metal, and an insulator's response then doesn't apply to it.", "The structure's stability wasn't tested in HSE06.", "The remaining notes are on the crystal's structure and ground state.", "Without a U, r²SCAN can turn an insulating oxide or halide with moments into a metal.", "r²SCAN can give a metal moments that are too large, or that the real one lacks, and can choose the wrong order."], "caution": "Some of these results are doubtful; see the notes after them.", "structure": {"cell": {"a": 6.893, "b": 6.727, "c": 6.633, "beta": 95.32}, "sites": [["Ca", "2a", 0, 0, 0], ["Cu", "4i", 0.4836, 0, 0.7425], ["Ga", "2c", 0, 0, 0.5], ["F", "4i", 0.2755, 0, 0.518], ["F", "4i", 0.3186, 0, 0.0277], ["F", "8j", 0.0042, 0.1909, 0.7129]], "relaxed_in": "r²SCAN", "starting_structure": "a calculated one from the Alexandria database"}, "values": {"electronic_permittivity": null, "refractive_index": null, "principal_refractive_indices": null, "birefringence": null, "reflectance_below_the_gap": null, "electronic_polarisability_Å3_per_formula_unit": null, "electronic_permittivity_tensor": null, "born_charges_e": null}, "ground_state": {"method": "r²SCAN", "program": "dft", "energy_above_hull_meV_per_atom": 83, "magnetic_order": "ferromagnetic", "kind_of_order_is_decided_in_this_method": false}, "notes_on_the_results": {"notes": ["Those differ slightly, which adds to the error of any difference between the runs, and can by itself fail a check.", "The field's first k-mesh was too coarse, so HSE06's response is from a finer one.", "The numbers that follow are only as calculated, and are too unsure to count as results. In HSE06 the least direct gap is under our limit of 0.3 eV, below which the response to a field may not be converged.", "Electronic permittivity ε∞, with the ions held: 3.02 along b, and from 2.82 to 11.82 in the plane of a and c, with a mean of 5.89. Well below the gap and above the vibrations, the mean gives a refractive index of 2.426, and the birefringence is 1.760.", "Born charges in e, as means over directions: Ca +1.64 (principal values +0.27, +2.04 and +2.60), Cu +1.63 (principal values +1.51, +1.57 and +1.82), Ga +4.43 (principal values +3.01, +3.14 and +7.13), F1 −2.05 (principal values −4.18, −1.30 and −0.68), F2 +0.16 (principal values −1.53, −0.75 and +2.77), F3 −1.39 (principal values −2.97, −0.72 and −0.48).", "The crystal has no gap in r²SCAN, and a separate run found one of 0.16 eV in HSE06.", "Where the gap without exact exchange is narrow or closed, as it is here, HSE06's electronic permittivity can be far off.", "The remaining notes are on the crystal's structure and ground state.", "The magnetic order is undecided, since the lowest states are too close to rank with confidence.", "The ground state's Fermi level lies about 0.2 eV above a gap of about 0.7 eV, with 1 electron between them for every 12 atoms, and about 0.1 eV below a gap of about 1.4 eV, with 1 hole between them for every 12 atoms."]}, "run_times": {"this_property": ["HSE06 single point (12 atoms, 64 k-points, spin-polarised): 30 s on 16 vCPUs (Intel Xeon).", "HSE06 DFPT permittivity and Born charges with their ground state (12 atoms, 64 k-points, spin-polarised): 57 min on 32 vCPUs (Intel Xeon).", "PBEsol+U single point, 4 runs (12 atoms, spin-polarised): from 7 s (32 k-points, light settings) to 19 s (64 k-points) on 4 vCPUs (Intel Xeon), summing to 43 s.", "PBEsol+U single point (12 atoms, 605 k-points, spin-polarised): 14 s on 16 vCPUs (AMD EPYC).", "PBEsol+U search for the lowest filling of the orbitals, 2 runs (12 atoms, 18 k-points, spin-polarised, light settings): 7 to 46 s each on 4 vCPUs (Intel Xeon).", "PBEsol+U single point with band energies, 2 runs (12 atoms, 605 k-points, spin-polarised): 25 s (bands at 411 k-points) and 34 s (bands at 35 k-points) on 16 vCPUs (Intel Xeon).", "HSE06 DFPT permittivity and Born charges with their ground state (12 atoms, 196 k-points, further k-points of its own for the field's response, spin-polarised): 56 min on 32 vCPUs (Intel Xeon).", "Together these used 61 vCPU-hours."]}}